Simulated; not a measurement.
{"series": "Ru(dmbd)(CO)3* → Ru(dmbd)(CO)2* + CO* (dmbd is 2,3-dimethylbutadiene, C6H10) on Ru(10-15)", "what_changes": "the layer that covers the face", "about": "These values are gathered from the members' own records, and the series may have further members that aren't given here. A pair of members is compared in the methods that have both. The methods disagree on it if two put it in opposite orders, each by more than any stated margin, and it's otherwise too close to tell if one is within that margin. Signs are counted likewise. A percentage is null where the mean size is within the margin. Agreement between methods doesn't show that they're right.", "quantities": [{"quantity": "the top above the free molecule, in eV", "methods_and_checks": ["Plane-wave PAW DFT. rev-vdW-DF2 made the structures and vibrations, from starts that learned potentials proposed, and r²SCAN+rVV10, optB88-vdW and RPBE are single points on those structures. optB88-vdW is close kin to rev-vdW-DF2, so their agreement shows little. RPBE has no dispersion, so it binds large fragments too weakly, to the slab and to each other. A star marks what is adsorbed. Energies are electronic, with no zero-point energy unless they say so. PET-MAD ran with D3 dispersion. A covered cell keeps its whole layer, and no barrier to getting through that is counted. Against 15 barriers of small molecules on Ru, Rh, Ir and NiAl, derived from measurements (three are those of functionals that match molecular beams, one of them RPBE), the mean absolute error was 0.41 eV (46% of the mean size) in rev-vdW-DF2, 0.50 (55%) in r²SCAN+rVV10, 0.35 (39%) in optB88-vdW and 0.16 (18%) in RPBE. On average rev-vdW-DF2 put the 7 from the gas 0.56 eV (77%) too low, the 5 splittings on the surface 0.29 eV (31%) too low and the 3 recombinations 0.28 eV (22%) too high. In rev-vdW-DF2, 29 differences between them of over 0.2 eV (0.87 on average) were 58% off, and 86% had the right sign. So rev-vdW-DF2 missed our pass mark (0.2 eV and 25%, with differences under 50% off and 85% right in sign). RPBE met it. Trends between faces are barely tested. No measured case had a halogen, a precursor or a large ligand, or was on Mo or a silicide. That check is of clean faces. Among spectators only two values were checked, water's binding among O on Ru and CO's barrier to burning among O on Rh (with 0.44 of a layer, against the measured 0.5), and the mean absolute error was 0.18 eV (20% of the mean size) in rev-vdW-DF2, 0.33 (37%) in r²SCAN+rVV10, 0.18 (21%) in optB88-vdW and 0.27 (30%) in RPBE. These are too few for a pass."], "members": [{"member": "none", "rev-vdW-DF2": -4.82, "r²SCAN+rVV10": -5.64, "optB88-vdW": -4.58, "RPBE": -1.64}, {"member": "dmbd*, 2 in the cell, or 1.2 a nm² (dmbd is 2,3-dimethylbutadiene, C6H10)", "note": "On the lowest proposed path DFT couldn't converge this step's saddle, so the barrier is only an estimate, which may be too high or too low. Its own record lists doubts.", "rev-vdW-DF2": -3.97, "r²SCAN+rVV10": -4.51, "optB88-vdW": -3.96, "RPBE": -1.17}, {"member": "CO*, 10 in the cell, or 5.9 a nm²", "note": "On the lowest proposed path DFT found no saddle, and its products relaxed straight back to the reactants. The path may rise further, so the barrier is a lower bound for it. Its own record lists doubts.", "rev-vdW-DF2": -4.06, "r²SCAN+rVV10": -4.81, "optB88-vdW": -4.01, "RPBE": -0.14}, {"member": "NH*, 10 in the cell, or 5.9 a nm²", "note": "On the lowest proposed path DFT found no saddle, and its start relaxed straight to the products. Its own record lists doubts. ", "r²SCAN+rVV10": -2.97, "RPBE": -0.14}, {"member": "O*, 10 in the cell, or 5.9 a nm²", "note": "Its own record lists doubts.", "rev-vdW-DF2": -3.14, "r²SCAN+rVV10": -3.76, "optB88-vdW": -3.01, "RPBE": -0.13}, {"member": "H*, 20 in the cell, or 11.8 a nm²", "note": "Its own record lists doubts.", "rev-vdW-DF2": -2.63, "r²SCAN+rVV10": -3.25, "optB88-vdW": -2.31, "RPBE": 0.59}]}]}